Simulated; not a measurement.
{"film": "amorphous In–Zn oxide (In:Zn = 2:1)", "defect": "one added H", "series": "Added H atoms in amorphous In–Zn oxide (In:Zn = 2:1), from site to site", "method": "Plane-wave PAW DFT in our DFT code, at the one k-point (¼, ¼, ¼) and at the film's own fixed lattice. r²SCAN found the structures, with the middle of a smooth cutoff at 330 eV in the searches and then at 540 eV. HSE06, DD-PBE0 and HISS are single points at those structures, at 510 eV. DD-PBE0 has 1/ε∞ = 0.246 of exact exchange, by the film's calculated ε∞, and HISS is a double range-separated hybrid. An even number of electrons was relaxed without spin, and then tested for a lower magnetic state in r²SCAN, but in the hybrids only at saddles with a narrow gap. \"HSE06, relaxed\" is no single point, but has each structure converged again in HSE06. At each charge DFT relaxed starting structures about the site, and for a full shell that stayed there a learned potential proposed more. The lowest form at the site was taken, which needn't be the lowest in the cell. Where hops were searched, it then settled, step by step, into any lower minimum that it reaches with its electrons kept, either over less than 0.2 eV or, if that minimum is no hop away, by a way no higher than its lowest hop. Values are for the settled form unless they say otherwise. H was searched throughout one sphere, of radius 3.5 Å about an O, so its forms lie at different places. At +1 it's a hydroxyl. At −1 it was searched as H⁻ on metal, and separately as a hydroxyl beside two electrons that metals trap within 4.2 Å of the H, and a level takes the lower of those in each method unless it says otherwise. That second search mostly began by drawing two metals together as the O between them made way. It had no learned potential, hops or settling, so how fast its form arises is unknown, and charge 0 wasn't started from it. A hop moves an O or H by over 1.5 Å to another site, or changes what an H is bonded to. It keeps any trapped electrons at every minimum and saddle on its way, and in r²SCAN has a barrier back of at least 0.15 eV. Its barrier is r²SCAN's highest saddle over the start, with no zero-point energy or correction for images. Where it has several, those within 0.1 eV of that one were tested too, and some lower ones, as where its prefactor is large. Its rate adds the waiting time over any of them that lengthens the wait by a quarter or more in some method. An untested one may still be the slowest. A rate is along that one way, and counts no time in any minimum but the start. A hop's end may fall further. A single hop may be undone, so these aren't the activation energies of diffusion. Climbing-image nudged elastic bands (NEBs) ran towards the likeliest neighbouring minima. A saddle was sought at each hump, and any that converged was relaxed down both sides, until saddles, or NEBs with no hump, joined the two ends, or a few rounds had run. The lowest hops found are given, with each sort of end in turn. Rates are from harmonic transition-state theory with quantum modes and no thermal expansion, times Skodje and Truhlar's tunnelling factor for a parabolic barrier. A prefactor is one saddle's rate divided by exp(−barrier/kT), so it includes the zero-point energy, which the barrier leaves out. Every method's rate has r²SCAN's prefactor, in which any other mode within 15 cm⁻¹ of zero counts as 15. The modes are the whole cell's, at the lower cutoff. Structures and charges are r²SCAN's. In, Ga and Zn count as bonded to O within 2.65, 2.35 and 2.5 Å, and to H within 2.45, 2.2 and 2.25. A bond to O is broken or made if it passes that by 0.15 Å on both sides. Coordinates are in Å from the O, the vacant site, the H or the middle of two H.", "film's_making": "The film is modelled by 8 cubic, periodic and stoichiometric cells of 168 atoms, with no surface and no hydrogen of their own. A learned potential cooled each from a melt, at 30 K/ps from 1,900 to 700 K, at no pressure. Most compositions were cooled more slowly, but those like this one then tend to crystallise. r²SCAN relaxed the cells to zero pressure, though a cube keeps a shear stress of about 1 GPa, and aged them: it put a vacancy (neutral, and +2) or a proton at each O, or a hydride beside each metal atom, relaxed, undid that and relaxed again, and kept any form that was over 0.04 eV lower with no O–O or metal–metal bond. A wider search can still find lower ones. A sputtered or ALD film isn't made so, and its structure may differ.", "known_errors": "At 34 sites r²SCAN's search was repeated with twice the effort and another seed. Of their 50 lowest barriers, 37 stayed within 0.05 eV. The rest moved by a median of 24%, and three several-fold, mostly as the defect began in another form. At the full cutoff and with opposite finite differences, 12 hops' r²SCAN prefactors moved by 0.08 of a decade (root mean square; 20%), but the harmonic approximation itself wasn't tested. Converged again in cells eight times as large, in r²SCAN at the lower cutoff, 61 barriers moved by 0.10 eV (root mean square; 12% of their mean), and most where the defect rearranges the film widely. Nine more had saddles whose filled level lay over r²SCAN's conduction edge or within 0.3 eV of it, and at least four of those ionised. Even with their electrons kept at the defect, the nine fell by 25% on average (17% in HSE06 at those structures), and two by over 75%. At the same structures, 31 r²SCAN barriers differed in VASP by 0.05 eV (root mean square; 6%). Against the RPA at the same structures, 36 barriers of defects with H were on average 12% lower in r²SCAN, and 7 to 8% in HSE06 and DD-PBE0, while HISS's scattered by 12%. For 24 of bare vacancies, the root mean square difference was 5% in HSE06 and DD-PBE0, 10% in r²SCAN and 14% in HISS. ", "lab_check": "We found no measurement of single hops in a film, or of H⁻'s, so only H⁺'s long-range diffusion was tested. For H⁺ in crystalline In₂O₃, HSE06's diffusivity at 450 °C was 6 times the measured one, within our bar of 30 times, but its activation energy was 44% (0.21 eV) too high, which misses our bar of 25%. In amorphous InGaZnO₄, HSE06's diffusivity (a geometric mean of eight cells) was off from four measured ones by a factor of 12 (from the logarithms' root mean square), within the bar of 30, being about 12 times too low at 100 °C and 19 times too high at 400. Its activation energy was 54% (0.44 eV) over the slope through those four, which misses the bar of 25%, and the other methods' were 46 to 68% over. The search was widened after the first comparison, in which HSE06 had a factor of 14 and 61%. The four are from one study, by way of a later paper's figure, of films rich in H whose ratio we took to be 1:1:1, and don't lie on one line: deuterium's slope up to 200 °C is 0.89 eV, and H's from 300 °C is 1.29. In crystalline ZnO, where we set no bar as measured slopes disagree, HSE06's diffusivity at 300 °C was about 85 times two measured ones, which traps may lower. Models of films' anneals and transistors' drift that were built on like calculations have missed their tests against measurements.", "cell": {"atoms": "In48 Zn24 O96", "side_Å": 13.01, "film's_density_g/cm³": 6.48}, "site": "cell 6, site 77, an O that was chosen at random, apart from its cell's others", "charges": [{"charge": "+1", "start": {"hydrogen_is": "a hydroxyl", "hydrogen": [{"nearest_O_Å": 0.983, "next_O_Å": 1.99, "between_those_O_Å": 2.97, "nearest_O's_metals": "Zn at 1.99 Å (4 O), In at 2.30 Å (6 O), In at 2.46 Å (6 O)", "Bader_charge_e": 0.59}]}, "search": "26 relaxations at neighbouring places, 43 NEBs and 41 saddles", "hops": [{"hop": "the proton moves to another O", "saddles_on_the_way": 2, "H_moves_Å": [2.12], "film's_change": {"furthest_move": "O by 0.93 Å", "move_over_0.5_Å": "3 O", "bonds_broken": "1 In–O and 1 Zn–O", "bonds_made": "2 Zn–O"}, "saddle": {"its_unstable_mode_moves_most": "H", "hydrogen": [{"nearest_O_Å": 1.196, "next_O_Å": 1.22, "between_those_O_Å": 2.37, "nearest_O's_metals": "Zn at 1.93 Å (4 O), Zn at 1.95 Å (4 O), Zn at 1.96 Å (4 O)", "Bader_charge_e": 0.61}], "atoms_within_3.5_Å_of_the_moving_H_xyz": "H 0.00 0.00 0.00; O 0.98 0.65 -0.20; O -1.05 -0.57 -0.24; Zn 0.77 -0.18 -1.93; Zn 0.46 2.42 0.43; Zn -0.90 -2.34 0.37; In -2.32 1.03 -0.39; Zn 2.60 0.12 0.76; O 1.74 -0.80 2.31; O -1.19 2.83 -0.57; O 0.96 -2.22 -1.99; O 0.22 2.27 2.33; O -1.35 -0.17 3.03; O 0.91 -3.12 0.71; O -0.55 -0.12 -3.38", "imaginary_wavenumber_cm⁻¹": 657}, "end": {"hydrogen_is": "a hydroxyl", "hydrogen": [{"nearest_O_Å": 0.97, "next_O_Å": 2.29, "between_those_O_Å": 2.72, "nearest_O's_metals": "Zn at 2.00 Å (5 O), Zn at 2.02 Å (4 O), Zn at 2.03 Å (4 O)", "Bader_charge_e": 0.58}]}, "end_over_the_start_eV": {"r²SCAN": 0.22, "HSE06": 0.19, "DD-PBE0": 0.19, "HISS": 0.15, "HSE06, relaxed": 0.2}, "barrier_eV": {"r²SCAN": 0.45, "HSE06": 0.38, "DD-PBE0": 0.39, "HISS": 0.35, "HSE06, relaxed": 0.39}, "barrier's_range_across_methods": {"eV": 0.1, "percent_of_their_mean": 26}, "zero-point_change_eV": -0.09, "rates": {"100 °C": {"prefactor_THz": 46.0, "log10_of_the_rate_per_second": {"r²SCAN": 7.5, "HSE06": 8.5, "DD-PBE0": 8.4, "HISS": 8.9, "HSE06, relaxed": 8.4}, "range_in_decades": 1.4, "H's_rate_over_D's": 3.9}, "250 °C": {"prefactor_THz": 17.0, "log10_of_the_rate_per_second": {"r²SCAN": 8.9, "HSE06": 9.5, "DD-PBE0": 9.5, "HISS": 9.9, "HSE06, relaxed": 9.5}, "range_in_decades": 1.0, "H's_rate_over_D's": 2.7}, "400 °C": {"prefactor_THz": 10.0, "log10_of_the_rate_per_second": {"r²SCAN": 9.6, "HSE06": 10.1, "DD-PBE0": 10.1, "HISS": 10.4, "HSE06, relaxed": 10.1}, "range_in_decades": 0.8, "H's_rate_over_D's": 2.2}}}, {"hop": "the proton moves to another O", "saddles_on_the_way": 1, "H_moves_Å": [1.82], "film's_change": {"furthest_move": "Zn by 1.13 Å", "move_over_0.5_Å": "2 Zn and 3 O", "bonds_broken": "2 In–O and 3 Zn–O", "bonds_made": "5 Zn–O"}, "saddle": {"its_unstable_mode_moves_most": "H", "hydrogen": [{"nearest_O_Å": 1.188, "next_O_Å": 1.24, "between_those_O_Å": 2.42, "nearest_O's_metals": "Zn at 1.90 Å (4 O), Zn at 2.14 Å (5 O), In at 2.23 Å (6 O)", "Bader_charge_e": 0.62}], "atoms_within_3.5_Å_of_the_moving_H_xyz": "H 0.00 0.00 0.00; O 0.74 0.65 0.66; O -0.63 -0.84 -0.65; Zn 0.17 -0.09 2.32; Zn 2.26 -0.83 0.37; Zn 0.99 -0.61 -2.18; In -2.46 -0.21 -1.35; Zn -0.54 -2.86 -0.89; O 1.66 -1.51 2.22; O 0.54 1.02 -2.98; O 2.54 -1.49 -1.44; O -1.04 -1.51 2.76; In 2.37 2.06 1.24", "imaginary_wavenumber_cm⁻¹": 714}, "end": {"hydrogen_is": "a hydroxyl", "hydrogen": [{"nearest_O_Å": 0.996, "next_O_Å": 1.68, "between_those_O_Å": 2.66, "nearest_O's_metals": "Zn at 2.00 Å (4 O), In at 2.05 Å (5 O)", "Bader_charge_e": 0.62}]}, "end_over_the_start_eV": {"r²SCAN": 0.65, "HSE06": 0.43, "DD-PBE0": 0.44, "HISS": 0.27, "HSE06, relaxed": 0.44}, "barrier_eV": {"r²SCAN": 0.81, "HSE06": 0.63, "DD-PBE0": 0.65, "HISS": 0.56, "HSE06, relaxed": 0.66}, "barrier's_range_across_methods": {"eV": 0.25, "percent_of_their_mean": 38}, "zero-point_change_eV": -0.1, "rates": {"100 °C": {"prefactor_THz": 160.0, "log10_of_the_rate_per_second": {"r²SCAN": 3.2, "HSE06": 5.6, "DD-PBE0": 5.5, "HISS": 6.6, "HSE06, relaxed": 5.4}, "range_in_decades": 3.4, "H's_rate_over_D's": 4.4}, "250 °C": {"prefactor_THz": 60.0, "log10_of_the_rate_per_second": {"r²SCAN": 5.9, "HSE06": 7.7, "DD-PBE0": 7.6, "HISS": 8.4, "HSE06, relaxed": 7.5}, "range_in_decades": 2.4, "H's_rate_over_D's": 2.9}, "400 °C": {"prefactor_THz": 35.0, "log10_of_the_rate_per_second": {"r²SCAN": 7.4, "HSE06": 8.8, "DD-PBE0": 8.7, "HISS": 9.3, "HSE06, relaxed": 8.6}, "range_in_decades": 1.9, "H's_rate_over_D's": 2.3}}}, {"hop": "the proton moves to another O", "saddles_on_the_way": 2, "at_the_highest": "H turns on its O", "H_moves_Å": [3.48], "film's_change": {"furthest_move": "O by 0.68 Å", "move_over_0.5_Å": "1 O and 1 Zn", "bonds_broken": "1 Zn–O", "bonds_made": "2 Zn–O"}, "saddle": {"its_unstable_mode_moves_most": "H", "hydrogen": [{"nearest_O_Å": 0.966, "next_O_Å": 2.31, "between_those_O_Å": 2.81, "nearest_O's_metals": "Zn at 1.92 Å (4 O), In at 2.15 Å (5 O)", "Bader_charge_e": 0.53}], "atoms_within_3.5_Å_of_the_moving_H_xyz": "H 0.00 0.00 0.00; O 0.78 0.48 0.31; Zn 1.86 -1.08 0.60; O -1.96 1.04 0.62; In -0.26 2.36 0.39; O -1.95 -1.56 -0.25; In -2.11 0.20 -1.45; In -2.04 -0.71 1.79; O -1.03 2.22 -1.56; O -0.59 -1.04 -2.69; In -0.51 -2.72 -1.28; O 0.83 -2.92 0.40; O -0.42 -1.51 2.70; O 1.50 1.10 -2.60; Zn 2.84 1.14 -1.18; O 2.97 -0.91 -1.11; In 1.66 -1.04 -2.89", "imaginary_wavenumber_cm⁻¹": 256}, "end": {"hydrogen_is": "a hydroxyl", "hydrogen": [{"nearest_O_Å": 0.984, "next_O_Å": 1.79, "between_those_O_Å": 2.74, "nearest_O's_metals": "Zn at 1.94 Å (4 O), In at 2.13 Å (5 O)", "Bader_charge_e": 0.6}]}, "end_over_the_start_eV": {"r²SCAN": 0.44, "HSE06": 0.41, "DD-PBE0": 0.41, "HISS": 0.41, "HSE06, relaxed": 0.42}, "barrier_eV": {"r²SCAN": 0.9, "HSE06": 0.83, "DD-PBE0": 0.84, "HISS": 0.77, "HSE06, relaxed": 0.84}, "barrier's_range_across_methods": {"eV": 0.12, "percent_of_their_mean": 15}, "zero-point_change_eV": 0.0, "rates": {"100 °C": {"prefactor_THz": 33.0, "log10_of_the_rate_per_second": {"r²SCAN": 1.4, "HSE06": 2.3, "DD-PBE0": 2.2, "HISS": 3.1, "HSE06, relaxed": 2.2}, "range_in_decades": 1.7, "H's_rate_over_D's": 1.4}, "250 °C": {"prefactor_THz": 37.0, "log10_of_the_rate_per_second": {"r²SCAN": 4.9, "HSE06": 5.6, "DD-PBE0": 5.5, "HISS": 6.1, "HSE06, relaxed": 5.5}, "range_in_decades": 1.2, "H's_rate_over_D's": 1.3}, "400 °C": {"prefactor_THz": 40.0, "log10_of_the_rate_per_second": {"r²SCAN": 6.9, "HSE06": 7.4, "DD-PBE0": 7.4, "HISS": 7.8, "HSE06, relaxed": 7.3}, "range_in_decades": 0.9, "H's_rate_over_D's": 1.3}}}], "notes": ["It also shifts to and from a neighbouring place, over less than 0.2 eV and with too low a barrier back to count as a hop.", "The search also has a saddle that r²SCAN converged from a structure to which HSE06 had carried a higher one."]}, {"charge": "−1", "start": {"hydrogen_is": "H on metal", "hydrogen": [{"nearest_O_Å": 2.653, "its_metals": "Zn at 1.74 Å (3 O), In at 1.85 Å (4 O)", "Bader_charge_e": -0.4}]}, "search": "40 relaxations at neighbouring places, 18 NEBs and 19 saddles", "ionising": "It can give electrons to the conduction band, as it becomes a hydroxyl. In r²SCAN the lowest such way found has its top 0.87 eV over the start. That is only an upper bound, and has no rate, since the band lies well over its true edge at this k-point.", "hops": [{"hop": "H moves among the metals", "saddles_on_the_way": 1, "H_moves_Å": [2.75], "film's_change": {"furthest_move": "O by 1.57 Å", "move_over_0.5_Å": "6 O and 1 Zn", "bonds_broken": "4 In–O and 2 Zn–O", "bonds_made": "5 In–O and 3 Zn–O"}, "saddle": {"its_unstable_mode_moves_most": "H", "hydrogen": [{"nearest_O_Å": 2.412, "its_metals": "Zn at 1.60 Å (3 O)", "Bader_charge_e": -0.37}], "atoms_within_3.5_Å_of_the_moving_H_xyz": "H 0.00 0.00 0.00; Zn 0.30 -0.90 -1.29; Zn 1.03 -1.60 1.26; O -0.96 0.74 2.09; O 2.21 0.12 1.17; O -1.39 -0.38 -2.19; In -1.77 1.55 -1.36; O 1.45 -2.38 -0.55; In 1.05 1.30 2.59; Zn -1.55 -1.00 2.51; O -2.28 -1.98 0.98; O 1.90 1.95 -1.67; Zn 3.07 1.04 -0.37; Zn 0.95 3.24 -0.60; O 0.70 3.12 1.29; O 1.39 -1.07 -3.00", "imaginary_wavenumber_cm⁻¹": 347}, "end": {"hydrogen_is": "H on metal", "hydrogen": [{"nearest_O_Å": 2.356, "its_metals": "Zn at 1.58 Å (3 O), Zn at 1.66 Å (3 O)", "Bader_charge_e": -0.39}]}, "end_over_the_start_eV": {"r²SCAN": 0.06, "HSE06": 0.06, "DD-PBE0": 0.06, "HISS": 0.04, "HSE06, relaxed": 0.06}, "barrier_eV": {"r²SCAN": 0.76, "HSE06": 0.77, "DD-PBE0": 0.77, "HISS": 0.83, "HSE06, relaxed": 0.77}, "barrier's_range_across_methods": {"eV": 0.07, "percent_of_their_mean": 8}, "zero-point_change_eV": -0.04, "rates": {"100 °C": {"prefactor_THz": 63.0, "log10_of_the_rate_per_second": {"HSE06": 3.4, "DD-PBE0": 3.4, "HISS": 2.6, "HSE06, relaxed": 3.4}, "range_in_decades": 0.7, "H's_rate_over_D's": 1.4}, "250 °C": {"prefactor_THz": 56.0, "log10_of_the_rate_per_second": {"HSE06": 6.3, "DD-PBE0": 6.3, "HISS": 5.8, "HSE06, relaxed": 6.3}, "range_in_decades": 0.5, "H's_rate_over_D's": 1.3}, "400 °C": {"prefactor_THz": 54.0, "log10_of_the_rate_per_second": {"HSE06": 7.9, "DD-PBE0": 7.9, "HISS": 7.5, "HSE06, relaxed": 8.0}, "range_in_decades": 0.4, "H's_rate_over_D's": 1.3}}, "notes": ["At the saddle, in r²SCAN, the highest filled level lies over the conduction edge or within 0.3 eV of it, so in a larger cell the band may take its electrons."]}, {"hop": "H moves among the metals", "saddles_on_the_way": 4, "H_moves_Å": [4.58], "film's_change": {"furthest_move": "O by 1.71 Å", "move_over_0.5_Å": "4 O and 3 Zn", "bonds_broken": "5 In–O and 2 Zn–O", "bonds_made": "5 In–O and 4 Zn–O"}, "saddle": {"its_unstable_mode_moves_most": "H", "hydrogen": [{"nearest_O_Å": 2.057, "its_metals": "In at 1.75 Å (4 O), Zn at 2.05 Å (4 O), In at 2.41 Å (5 O)", "Bader_charge_e": -0.35}], "atoms_within_3.5_Å_of_the_moving_H_xyz": "H 0.00 0.00 0.00; In -0.90 -0.44 1.44; Zn 1.66 0.30 -1.16; O 1.93 0.10 0.69; O -2.26 -0.05 -0.45; O 0.02 0.69 -2.21; In -1.19 1.88 -0.92; In -1.09 -1.13 -1.91; O -0.05 -2.44 1.42; O -0.94 2.22 1.82; O 0.57 3.01 -0.46; In 1.91 -1.63 2.00; O 0.36 -0.52 3.20", "imaginary_wavenumber_cm⁻¹": 340}, "end": {"hydrogen_is": "H on metal", "hydrogen": [{"nearest_O_Å": 2.181, "its_metals": "In at 1.79 Å (5 O), In at 2.00 Å (5 O)", "Bader_charge_e": -0.38}]}, "end_over_the_start_eV": {"r²SCAN": 0.71, "HSE06": 0.56, "DD-PBE0": 0.57, "HISS": 0.48, "HSE06, relaxed": 0.57}, "barrier_eV": {"r²SCAN": 1.19, "HSE06": 1.11, "DD-PBE0": 1.11, "HISS": 1.15, "HSE06, relaxed": 1.1}, "barrier's_range_across_methods": {"eV": 0.09, "percent_of_their_mean": 8}, "zero-point_change_eV": -0.02, "rates": {"100 °C": {"prefactor_THz": 59.0, "log10_of_the_rate_per_second": {"HSE06": -1.2, "DD-PBE0": -1.3, "HISS": -1.8, "HSE06, relaxed": -1.1}, "range_in_decades": 0.7, "H's_rate_over_D's": 1.3}, "250 °C": {"prefactor_THz": 61.0, "log10_of_the_rate_per_second": {"HSE06": 3.1, "DD-PBE0": 3.1, "HISS": 2.7, "HSE06, relaxed": 3.2}, "range_in_decades": 0.5, "H's_rate_over_D's": 1.3}, "400 °C": {"prefactor_THz": 63.0, "log10_of_the_rate_per_second": {"HSE06": 5.5, "DD-PBE0": 5.5, "HISS": 5.2, "HSE06, relaxed": 5.5}, "range_in_decades": 0.4, "H's_rate_over_D's": 1.3}}, "notes": ["At the saddle, in r²SCAN, the highest filled level lies over the conduction edge or within 0.3 eV of it, so in a larger cell the band may take its electrons."]}]}], "note_on_the_runs": "A run of rough relaxations has up to four, with the time of all and the steps of the longest.", "run_times": ["rough r²SCAN relaxations of a search, in our DFT code, 4 runs (169 atoms): 348 to 415 s each on 4 vCPUs (AMD EPYC).", "rough r²SCAN bands, with their saddles and descents, in our DFT code, 61 runs (169 atoms): 61 to 2,023 s each on 8 vCPUs (AMD EPYC, Intel Xeon).", "rough r²SCAN relaxations of a search, in our DFT code, 14 runs (169 atoms): 102 to 352 s each on 8 vCPUs (AMD EPYC).", "r²SCAN saddle search and single point, in our DFT code, 7 runs (169 atoms): 257 to 345 s each on 8 vCPUs (AMD EPYC, Intel Xeon).", "HSE06 saddle search and single point, in our DFT code, 5 runs (169 atoms): 26 to 36 s each on one H200.", "a rough r²SCAN saddle and its descents, in our DFT code (169 atoms): 727 s on 4 vCPUs (Intel Xeon).", "single points in HSE06, DD-PBE0, HISS, with the search for lower states, in our DFT code, 7 runs (169 atoms): 41 to 93 s each on one H200.", "r²SCAN relaxation and single point, in our DFT code, 5 runs (169 atoms): 211 to 289 s each on 8 vCPUs (AMD EPYC).", "single points in HSE06, DD-PBE0, HISS, with the search for lower states, in our DFT code, 3 runs (169 atoms): 46 to 102 s each on one H100.", "HSE06 relaxation and single point, in our DFT code, 4 runs (169 atoms): 21 to 26 s each on one H200.", "the whole cell's rough r²SCAN force constants, by finite differences, in our DFT code, 5 runs (169 atoms): 175 to 199 s each on one H200.", "HSE06 saddle search and single point, in our DFT code (169 atoms): 35 s on one H100.", "the whole cell's rough r²SCAN force constants, by finite differences, in our DFT code, 3 runs (169 atoms): 187 to 235 s each on one H100.", "HSE06 relaxation and single point, in our DFT code (169 atoms): 28 s on one H100.", "single points in r²SCAN, HSE06, DD-PBE0, HISS, with the search for lower states, in our DFT code, 2 runs (169 atoms): 41 to 47 s each on one H100."]}